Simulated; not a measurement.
{"formula": "BaSnO3", "space_group": "Pm-3m", "property": "effective masses", "method": {"name": "r²SCAN without spin–orbit coupling or phonons, as the bare bands' conductivity masses, averaged over each edge's carriers at 300 K", "program": "The DFT code and BoltzTraP2 26.3.1", "known_error": "In our tests against HSE06 with spin–orbit coupling, r²SCAN's mean masses were 8% off for the electrons of 12 semiconductors and 13% off for the holes of nine, which were mostly too light."}, "notes": ["The distance to the next band is the least at one k-point, among the states within 0.1 eV of the edge.", "The remaining notes are on the crystal's structure and ground state.", "The gap of an oxide of Zn, Cd, In or tetravalent Sn in r²SCAN is often half the real one."], "structure": {"cell": {"a": 4.131}, "sites": [["Ba", "1a", 0, 0, 0], ["Sn", "1b", 0.5, 0.5, 0.5], ["O", "3c", 0, 0.5, 0.5]], "relaxed_in": "r²SCAN", "starting_structure": "a calculated one from the Open Quantum Materials Database"}, "values": {"electron_mass_mₑ": 0.2, "electron_density_of_states_mass_mₑ": 0.2, "effective_density_of_conduction_states_at_300_K_per_cm3": 2.2e+18, "conduction_bottom_at": "Γ", "distance_to_the_next_conduction_band_eV": 3.92, "hole_mass_mₑ": 1.9, "hole_density_of_states_mass_mₑ": 6.4, "effective_density_of_valence_states_at_300_K_per_cm3": 4.1e+20, "valence_top_at": "R", "distance_to_the_next_valence_band_eV": 0.0}, "measured": ["The measured electron mass is about 0.19 mₑ (quoted by Aggoune et al., arXiv:2105.07817, 2021).", "A mass that is measured cold, with few carriers, is for the band's edge, and in a polar crystal is raised by phonons, unless it has been corrected for that. A light band usually flattens away from its edge, so a mean over warm carriers is somewhat heavier.", "Measured on BaSnO3 (cubic perovskite, Pm-3m): electron mass 0.19 m_e (film, 1.6e+19 carriers per cm³, n-type, at or below this carrier density).", "Measured on BaSnO3 (cubic perovskite, Pm-3m): electron mass 0.36 m_e (film, 7.6e+20 carriers per cm³, degenerate n-type, raised by nonparabolicity).", "Measured on BaSnO3 (cubic perovskite, Pm-3m): electron mass 0.19 m_e (doped, film, 300 K, FTIR free carrier absorption with Hall carrier concentration)."], "ground_state": {"method": "r²SCAN", "program": "dft", "energy_above_hull_meV_per_atom": 0, "magnetic_order": "none"}, "notes_on_the_results": {"notes": ["Three bands meet at the valence top.", "The remaining notes are on the crystal's structure and ground state.", "The crystal's relaxation began in space group Imma with 10 atoms in the primitive cell, and ended within 0.03 Å of the higher symmetry of space group Pm-3m."]}, "run_times": {"this_property": ["r²SCAN single point with band energies, 6 runs (5 atoms, 128 k-points): from 4 s to 13 s (both of those: bands at 320 k-points) on 4 vCPUs (AMD EPYC), summing to 46 s.", "BoltzTraP2, band interpolation and Boltzmann transport (5 atoms, 4 bands, 318 irreducible k-points): 18 s on 4 vCPUs (Intel Xeon).", "Together these used 4.3 vCPU-minutes."]}}